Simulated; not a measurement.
{"formula": "CaZn2As2", "space_group": "P-3m1", "property": "electric field gradients and quadrupole couplings", "method": {"name": "r²SCAN", "program": "dft", "known_error": "In our tests on 74 crystals, 83 quadrupole couplings of various elements lay typically 10% from the measured ones, and within 25% four times in five, though small ones can be far off."}, "notes": ["The gradients are for atoms at rest. Vzz is the tensor's principal value of largest size. A coupling is the size of eQVzz/h, for the isotope's tabulated quadrupole moment Q (Stone, IAEA, INDC(NDS)-0833, 2021)."], "structure": {"cell": {"a": 4.146, "c": 6.988}, "sites": [["Ca", "1a", 0, 0, 0], ["Zn", "2d", "1/3", "2/3", 0.3692], ["As", "2d", "1/3", "2/3", 0.7404]], "relaxed_in": "r²SCAN", "starting_structure": "a measured one from the Crystallography Open Database"}, "values": {"sites": {"Ca": {"Vzz_1e21_V_per_m2": -0.032, "asymmetry": 0.0, "isotope": "43Ca", "quadrupole_coupling_size_MHz": 0.032, "highest_NQR_line_MHz": 0.007}, "Zn": {"Vzz_1e21_V_per_m2": 0.99, "asymmetry": 0.0, "isotope": "67Zn", "quadrupole_coupling_size_MHz": 2.92, "highest_NQR_line_MHz": 0.876}, "As": {"Vzz_1e21_V_per_m2": -1.42, "asymmetry": 0.0, "Vzz_axis": "along c (towards a neighbouring Zn)", "isotope": "75As", "quadrupole_coupling_size_MHz": 10.7, "highest_NQR_line_MHz": 5.34}}}, "ground_state": {"method": "r²SCAN", "program": "dft", "energy_above_hull_meV_per_atom": 0, "magnetic_order": "none"}, "notes_on_the_results": {"notes": ["By Löwdin's projections, As's p orbital along the axis of Vzz holds 1.55 electrons, and the two across it 1.52 each on average. These counts move charge from anions to cations, so they compare only between sites with like neighbours, and to about 0.03 electron. So small an imbalance says little about the gradient.", "The remaining notes are on the crystal's structure and ground state.", "At its size, the gap in r²SCAN is typically 20 to 40% too narrow, by our tests, and can be under half the real one."]}, "run_times": {"this_property": ["r²SCAN single point with electric field gradients (5 atoms, 450 k-points): 6 s on 4 vCPUs (AMD EPYC).", "r²SCAN single point (5 atoms, 450 k-points): 9 s on 4 vCPUs (Intel Xeon).", "Together these used 60 vCPU-seconds."]}}